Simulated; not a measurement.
{"formula": "Mg3AsN", "space_group": "R-3c", "property": "Bader charges", "method": {"name": "r²SCAN, with Bader's analysis of the density", "program": "our DFT code", "known_error": "In our tests on over 100 crystals, our DFT code's and VASP's mean charges of an element differed by 0.01 e in the median, and by about 0.3 e at most, in perchlorates, where our DFT code's match a calculation with all the electrons."}, "notes": ["A Bader charge is not an oxidation state: in a salt it's usually smaller, and in an alloy it also counts how the atoms share the space.", "Our own script averages the atoms' charges, and gives any maximum of the density on a bond between two like atoms of a non-metal or metalloid to those atoms.", "The remaining notes are on the crystal's structure and ground state.", "The gap in r²SCAN is typically 20 to 30% too narrow, by our tests."], "values": {"mean_charges_e": {"Mg": 1.67, "As": -2.46, "N": -2.54}, "mean_basin_volumes_Å3": {"Mg": 5.6, "As": 38.2, "N": 19.5}}, "structure": {"cell": {"a": 5.955, "c": 14.539}, "sites": [["Mg", "18e", 0.4728, 0, 0.25], ["As", "6a", 0, 0, 0.25], ["N", "6b", 0, 0, 0]], "relaxed_in": "r²SCAN", "starting_structure": "a calculated one from the Alexandria database"}, "ground_state": {"method": "r²SCAN", "program": "our DFT code", "energy_above_hull_meV_per_atom": 0, "magnetic_order": "none"}, "run_times": {"this_property": ["Our DFT code, r²SCAN single point with Bader charges (10 atoms, 7×7×7 k-mesh): 13 s on 4 vCPUs (AMD EPYC)."]}}